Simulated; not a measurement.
{"series": "Defects on a site of Te in zinc-blende CdTe, at the charge +2", "what_changes": "the guest", "about": "These values are gathered from the members' own records, and the series may have further members that aren't given here. A pair of members is compared in the methods that have both. The methods disagree on it if two put it in opposite orders, each by more than any stated margin, and it's otherwise too close to tell if one is within that margin. Signs are counted likewise. A percentage is null where the mean size is within the margin. Agreement between methods doesn't show that they're right.", "quantities": [{"quantity": "the relaxation volume with the Fermi level tied to the conduction band's edge, in Å³", "methods_and_checks": ["Plane-wave PAW DFT, from supercells' stresses, with each method on its own lattice. Against measurements, and as a share of their mean size, HSE06 missed the volumes of 12 dopants in Si, Ge, GaAs and diamond by 20% on average, the pressure shifts of 16 levels in Si, Ge, GaAs and InP by 19%, and the traceless dipoles of 6 defects in Si and diamond by 26%, with every clear sign right. Most of those levels' shifts are largely the band's own. No other host was checked, and so no oxide or nitride."], "members": [{"member": "Cd on a site of Te", "HSE06": 60.2, "DD-r²SCAN": 56.1, "r²SCAN": 52.9}, {"member": "a vacancy of Te", "HSE06": 65.6, "DD-r²SCAN": 63.6, "r²SCAN": 62.9}], "agreement": {"margin": 0.7, "all methods": {"on_each_member's_sign": {"agree": 2, "disagree": 0}, "on_each_pair's_order": {"agree": 1, "disagree": 0}}, "DD-r²SCAN against HSE06": {"on_each_member's_sign": {"agree": 2, "disagree": 0}, "on_each_pair's_order": {"agree": 1, "disagree": 0}, "mean_difference": -3.05, "mean_absolute_difference_as_percent_of_the_mean_size": 4.8, "mean_absolute_difference_in_changes_between_members_as_percent_of_their_mean_size": 38.9}, "r²SCAN against HSE06": {"on_each_member's_sign": {"agree": 2, "disagree": 0}, "on_each_pair's_order": {"agree": 1, "disagree": 0}, "mean_difference": -5.0, "mean_absolute_difference_as_percent_of_the_mean_size": 7.9, "mean_absolute_difference_in_changes_between_members_as_percent_of_their_mean_size": 85.2}}}]}